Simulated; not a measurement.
{"material": "GaN with Be on 16.7% of the cation sites and Ge on 16.7% of the cation sites, stress-free", "wanted": "its permittivity, stiffness and piezoelectric constants", "series": ["GaN with 8 Be on cation sites and 8 X on cation sites, in a cell of 48 formula units, stress-free: the element X changes", "GaN with n Be on cation sites and n Ge on cation sites, in a cell of 48 formula units, stress-free: the number n changes", "GaN with 8 X on cation sites and 8 Ge on cation sites, in a cell of 48 formula units, stress-free: the element X changes"], "method": "Plane-wave PAW DFT in our DFT code, at 0 K, in a neutral periodic cell of 48 formula units, Ga32Be8Ge8N48, with a smooth cutoff centred at 570 eV (510 in HSE06). Structures were searched with the learned potential PET-MAD, and relaxed on the forces of r²SCAN+rVV10. The cations are in one fixed quasi-random arrangement. The cell's a and c are relaxed, and it keeps its hexagonal shape. Values in r²SCAN, PBEsol, LDA and HSE06 are each relaxed again in that functional, on its own lattice. Gaps are between the last filled and the first empty level on four k-points that include Γ, after a search for lower electronic states. Optical permittivities and Born charges are by perturbation theory, on k-points that our DFT code refines. The ions' harmonic response, the stiffness and the Berry phases are by finite differences on a shifted 2×2×2 k-mesh, and in HSE06 on those four points.", "definitions": "Permittivities are relative and at fixed strain, stiffnesses are at fixed field, and piezoelectric constants are the proper ones. All are those of one domain, with no part from moving walls, hopping defects or a change of phase. Axis 3 is c, from a cation to the anion that it bonds along c, and the tensors are averaged about it. d33f = e33/C33 and e31f = e31 − e33·C13/C33 are a clamped film's, kt² = e33²/(e33² + ε₀·ε33·C33), and the sound speed is the longitudinal one at open circuit. The effective polar frequency is that at which one vibration with all the Born charges' strength would give the ions' part of the permittivity. The shifts are means along axis 3, for a field or a strain along it, and linearity is tested only there. Coordinations are Hoppe's effective ones.", "known_errors": ["Mean errors of r²SCAN+rVV10 against measurements at room temperature, with marks that were set beforehand: undoped wurtzites' stiffness, 5% on 15 values (mark 10%); undoped wurtzites' piezoelectric constants, 17% on 6 values (mark 20%); undoped wurtzites' static permittivity, 8% on 5 values (mark 15%); d33 in wurtzite alloys other than AlScN, 57% on 4 values (mark 30%), which misses; their gain in d33, 37% on 6 changes with doping (mark 50%); wurtzites' optical permittivity, 12% on 11 values (mark 10%) and 37% on 5 changes with doping (mark 50%), which misses.", "For GaN alone, the sizes were off by these amounts: static permittivity +0 to +1% (2 values); stiffness −2 to +5% (5 values); optical permittivity +1% (1 value).", "Most alloys' measured values are films' or resonators', and laboratories differ by up to about half, so that error may not all be the method's. Strained films, GaN's piezoelectric constants and hosts other than AlN, GaN and ZnO weren't checked against measurements.", "Against denser k-meshes, in three alloys, the semilocal permittivities, stiffnesses and e33 moved by 0.2% at most, and the shears' e by under 2%.", "In 8 polar cells VASP, along our DFT code's patterns of shifts, differed on average by 12.6% in the ions' part of ε33, 1.2% in e33 and 0.3% in C33.", "In 12 nitride alloys, the standard deviation between two or three quasi-random arrangements was 0 to 8% in e33, 1 to 12% in d33f and 0 to 5% in ε33."], "phases": {"wurtzite": {"static_permittivity_33": {"r²SCAN+rVV10": 10.94, "r²SCAN": 11.04, "PBEsol": 11.58, "LDA": 11.11, "HSE06": 10.71}, "static_permittivity_11": {"r²SCAN+rVV10": 9.94, "r²SCAN": 10.02, "PBEsol": 10.47, "LDA": 10.08, "HSE06": 9.73}, "optical_permittivity_33": {"r²SCAN+rVV10": 5.5, "r²SCAN": 5.48, "PBEsol": 6.0, "LDA": 5.82, "HSE06": 5.19}, "optical_permittivity_11": {"r²SCAN+rVV10": 5.31, "r²SCAN": 5.3, "PBEsol": 5.78, "LDA": 5.61, "HSE06": 5.03}, "e33_C_per_m2": {"r²SCAN+rVV10": 0.61, "r²SCAN": 0.53, "PBEsol": 0.61, "LDA": 0.69, "HSE06": 0.6}, "e31_C_per_m2": {"r²SCAN+rVV10": -0.32, "r²SCAN": -0.27, "PBEsol": -0.33, "LDA": -0.37, "HSE06": -0.28}, "e15_C_per_m2": {"r²SCAN+rVV10": -0.22, "r²SCAN": -0.18, "PBEsol": -0.22, "LDA": -0.25, "HSE06": -0.19}, "d33_pm_per_V": {"r²SCAN+rVV10": 2.0, "r²SCAN": 1.7, "PBEsol": 2.1, "LDA": 2.2, "HSE06": 1.9}, "d31_pm_per_V": {"r²SCAN+rVV10": -1.0, "r²SCAN": -0.9, "PBEsol": -1.1, "LDA": -1.2, "HSE06": -0.9}, "d15_pm_per_V": {"r²SCAN+rVV10": -2.1, "r²SCAN": -1.7, "PBEsol": -2.3, "LDA": -2.5, "HSE06": -1.8}, "d33f_pm_per_V": {"r²SCAN+rVV10": 1.51, "r²SCAN": 1.34, "PBEsol": 1.59, "LDA": 1.67, "HSE06": 1.49}, "e31f_C_per_m2": {"r²SCAN+rVV10": -0.45, "r²SCAN": -0.39, "PBEsol": -0.47, "LDA": -0.53, "HSE06": -0.42}, "thickness_coupling_kt2_percent": {"r²SCAN+rVV10": 0.9, "r²SCAN": 0.7, "PBEsol": 0.9, "LDA": 1.2, "HSE06": 0.9}, "C33_GPa": {"r²SCAN+rVV10": 404, "r²SCAN": 398, "PBEsol": 383, "LDA": 409, "HSE06": 400}, "C11_GPa": {"r²SCAN+rVV10": 367, "r²SCAN": 362, "PBEsol": 347, "LDA": 369, "HSE06": 366}, "C12_GPa": {"r²SCAN+rVV10": 126, "r²SCAN": 121, "PBEsol": 119, "LDA": 128, "HSE06": 122}, "C13_GPa": {"r²SCAN+rVV10": 92, "r²SCAN": 90, "PBEsol": 88, "LDA": 95, "HSE06": 92}, "C44_GPa": {"r²SCAN+rVV10": 103, "r²SCAN": 103, "PBEsol": 96, "LDA": 101, "HSE06": 105}, "sound_speed_along_c_km_per_s": {"r²SCAN+rVV10": 8.4, "r²SCAN": 8.36, "PBEsol": 8.2, "LDA": 8.37, "HSE06": 8.37}, "gap_eV": {"r²SCAN+rVV10": 2.15, "r²SCAN": 2.15, "PBEsol": 1.67, "LDA": 1.86, "HSE06": 3.05}, "lattice_constants_A": {"r²SCAN+rVV10": [3.113, 5.069], "r²SCAN": [3.12, 5.08], "PBEsol": [3.117, 5.079], "LDA": [3.089, 5.035], "HSE06": [3.119, 5.068]}, "what_explains_them_in_r²SCAN+rVV10": {"c_over_a": 1.628, "mean_u": 0.3765, "least_and_most_buckling_of_a_column_A": [0.56, 0.78], "volume_per_cation_site_A3": 21.27, "density_g_per_cm3": 5.784, "by_element": {"Ga": {"coordination": 4.0, "bond_A": 1.935, "bader_charge_e": 1.66, "born_charge_11_33_e": [2.63, 2.76], "shift_against_N_pm_per_MV_per_cm": 0.24, "shift_against_N_pm_per_percent_of_strain": 0.86}, "Be": {"coordination": 3.8, "bond_A": 1.795, "bader_charge_e": 1.73, "born_charge_11_33_e": [1.85, 1.92], "shift_against_N_pm_per_MV_per_cm": 0.26, "shift_against_N_pm_per_percent_of_strain": -0.16}, "Ge": {"coordination": 4.0, "bond_A": 1.87, "bader_charge_e": 2.07, "born_charge_11_33_e": [3.08, 3.28], "shift_against_N_pm_per_MV_per_cm": 0.21, "shift_against_N_pm_per_percent_of_strain": 0.65}, "N": {"coordination": 3.9, "bond_A": 1.897, "bader_charge_e": -1.74, "born_charge_11_33_e": [-2.57, -2.7]}}, "largest_shear_stress_that_the_held_shape_leaves_GPa": 0.3, "effective_polar_frequency_11_33_per_cm": [559, 542], "ions'_part_of_the_permittivity_33": {"linear": 5.44, "between fields of ±1 MV/cm": 5.44}, "with_the_ions_clamped": {"e33_C_per_m2": -0.82, "C33_GPa": 486}, "ions'_part_of_e33_C_per_m2": {"linear": 1.43, "between strains of ±0.5%": 1.43}}}}, "changes": {"from": "GaN, stress-free", "the wurtzite phase's static permittivity along c": {"r²SCAN+rVV10": 0.4, "r²SCAN": 0.41, "PBEsol": 0.39, "LDA": 0.41, "HSE06": 0.43, "methods_agree_on_the_sign": "yes"}, "the wurtzite phase's e33, in C/m²": {"r²SCAN+rVV10": -0.18, "r²SCAN": -0.2, "PBEsol": -0.14, "LDA": -0.12, "HSE06": -0.17, "methods_agree_on_the_sign": "yes"}, "the wurtzite phase's d33 with its plane clamped, in pm/V": {"r²SCAN+rVV10": -0.45, "r²SCAN": -0.48, "PBEsol": -0.37, "LDA": -0.31, "HSE06": -0.43, "methods_agree_on_the_sign": "yes"}, "the wurtzite phase's thickness coupling kt², in %": {"r²SCAN+rVV10": -0.7, "r²SCAN": -0.7, "PBEsol": -0.6, "LDA": -0.5, "HSE06": -0.7, "methods_agree_on_the_sign": "yes"}, "the wurtzite phase's C33, in GPa": {"r²SCAN+rVV10": 0, "r²SCAN": -1, "PBEsol": 1, "LDA": 0, "HSE06": -1, "methods_agree_on_the_sign": "too close to tell"}}, "r²SCAN+rVV10_structure_of_the_wurtzite_phase": {"cell_A": [[9.339, 0.0, 0.0], [0.0, 10.783, 0.0], [0.0, 0.0, 10.138]], "fractional_positions": {"Ga": "0.9943 0.9917 0.9981; 0.1728 0.2433 0.0016; 0.0075 0.1699 0.2504; 0.0016 0.9981 0.5029; 0.1754 0.2430 0.5043; 0.0071 0.1651 0.7501; 0.1760 0.4139 0.7469; 0.9984 0.6681 0.2458; 0.1736 0.9235 0.2500; 0.0075 0.4985 0.4996; 0.0023 0.6679 0.7503; 0.1805 0.9243 0.7469; 0.3303 0.1647 0.2494; 0.4920 0.4132 0.2490; 0.4918 0.2424 0.5130; 0.3356 0.5006 0.9931; 0.5028 0.7615 0.9886; 0.4956 0.9252 0.2483; 0.4978 0.7602 0.5086; 0.4908 0.9252 0.7559; 0.8321 0.2440 0.9973; 0.6627 0.1630 0.2467; 0.6601 0.0003 0.5010; 0.8328 0.2458 0.5026; 0.6566 0.1678 0.7510; 0.8305 0.4165 0.7477; 0.6637 0.5028 0.9922; 0.8288 0.9197 0.2439; 0.6619 0.4986 0.5079; 0.8327 0.7539 0.5028; 0.6586 0.6652 0.7537; 0.8276 0.9157 0.7623", "Be": "0.1724 0.4115 0.2518; 0.3435 0.0024 0.9985; 0.3391 0.0049 0.5070; 0.3364 0.1664 0.7474; 0.4983 0.4114 0.7469; 0.3388 0.6657 0.7448; 0.6608 0.9938 0.0014; 0.8191 0.7581 0.0011", "Ge": "0.0031 0.5011 0.0011; 0.1736 0.7529 0.9900; 0.1689 0.7555 0.5053; 0.4954 0.2420 0.9887; 0.3319 0.6605 0.2472; 0.3322 0.4960 0.5078; 0.8366 0.4158 0.2501; 0.6679 0.6680 0.2491", "N": "0.0015 0.0001 0.1899; 0.1691 0.2635 0.1920; 0.0021 0.1666 0.4398; 0.1750 0.4173 0.4305; 0.9993 0.9950 0.6923; 0.1784 0.2459 0.6933; 0.0011 0.1631 0.9411; 0.1623 0.4184 0.9394; 0.0037 0.4947 0.1894; 0.1735 0.7470 0.1819; 0.0074 0.6708 0.4375; 0.1767 0.9144 0.4421; 0.0021 0.4991 0.6881; 0.1779 0.7455 0.6867; 0.0013 0.6684 0.9469; 0.1753 0.9152 0.9407; 0.3324 0.0017 0.1726; 0.4987 0.2516 0.1775; 0.3349 0.1540 0.4373; 0.4932 0.4179 0.4384; 0.3358 0.0148 0.6783; 0.4888 0.2575 0.6991; 0.3360 0.1585 0.9323; 0.4998 0.4103 0.9314; 0.3232 0.5000 0.1892; 0.4975 0.7420 0.1913; 0.3283 0.6634 0.4347; 0.4879 0.9218 0.4386; 0.3427 0.5066 0.6888; 0.4883 0.7482 0.6945; 0.3322 0.6683 0.9280; 0.4988 0.9299 0.9466; 0.6641 0.9998 0.1774; 0.8328 0.2557 0.1903; 0.6633 0.1701 0.4365; 0.8344 0.4195 0.4332; 0.6657 0.9998 0.6888; 0.8336 0.2485 0.6912; 0.6630 0.1602 0.9438; 0.8400 0.4198 0.9425; 0.6699 0.5008 0.1920; 0.8270 0.7463 0.1814; 0.6642 0.6667 0.4336; 0.8315 0.9176 0.4352; 0.6558 0.4939 0.6946; 0.8313 0.7469 0.6896; 0.6742 0.6717 0.9447; 0.8205 0.9090 0.9507"}}, "run_times": ["one phase's search with PET-MAD, and its r²SCAN+rVV10 relaxations in our DFT code, 2 runs (96 atoms): 125 to 157 s each on 8 vCPUs (Intel Xeon).", "r²SCAN+rVV10 relaxations and responses to fields and strains, for 1 phase, in our DFT code (96 atoms): 4,587 s on 16 vCPUs (Intel Xeon).", "the phases relaxed again in r²SCAN, in our DFT code, with steps from PET-MAD (96 atoms): 162 s on 8 vCPUs (Intel Xeon).", "r²SCAN relaxations and responses to fields and strains, for 1 phase, in our DFT code (96 atoms): 3,747 s on 16 vCPUs (AMD EPYC).", "the phases relaxed again in PBEsol, in our DFT code, with steps from PET-MAD (96 atoms): 84 s on 8 vCPUs (Intel Xeon).", "PBEsol relaxations and responses to fields and strains, for 1 phase, in our DFT code (96 atoms): 1,983 s on 16 vCPUs (AMD EPYC).", "the phases relaxed again in LDA, in our DFT code, with steps from PET-MAD (96 atoms): 33 s on 8 vCPUs (AMD EPYC).", "LDA relaxations and responses to fields and strains, for 1 phase, in our DFT code (96 atoms): 1,190 s on 16 vCPUs (AMD EPYC).", "HSE06 relaxations and responses to fields and strains, for 1 phase, in our DFT code (96 atoms): 194 s on one H100."]}